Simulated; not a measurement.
{"formula": "KSeO2F", "space_group": "P2_1/m", "property": "effective masses", "method": {"name": "r²SCAN without spin–orbit coupling or phonons, as the bare bands' conductivity masses, averaged over each edge's carriers at 300 K", "program": "The DFT code and BoltzTraP2 26.3.1", "known_error": "We have no test on bands as narrow as its holes', whose masses depend strongly on the functional, and whose real carriers often hop as small polarons, while in our tests the electrons' masses of 12 semiconductors were 8% off HSE06's."}, "notes": ["A carrier's mass is the harmonic mean over directions.", "The distance to the next band is the least at one k-point, among the states within 0.1 eV of the edge.", "Values are capped at 50 mₑ. A heavier mass is only rough, and the interpolation's noise can make it far too light.", "Coordinates of k are in the reciprocal axes of the conventional cell.", "The remaining notes are on the crystal's structure and ground state.", "The gap in r²SCAN is typically 20 to 30% too narrow, by our tests."], "values": {"electron_mass_mₑ": 1.2, "electron_masses_by_direction_mₑ": {"along a": 0.42, "along b": 6.2, "normal to the ab plane": "over 50"}, "electron_density_of_states_mass_mₑ": 3.8, "effective_density_of_conduction_states_at_300_K_per_cm3": 1.9e+20, "conduction_bottom_at": "zone-boundary point k = (0.5, 0, −0.5)", "distance_to_the_next_conduction_band_eV": 0.02, "hole_mass_mₑ": 3.6, "hole_masses_by_direction_mₑ": {"at 7° from the normal to the bc plane": 2.0, "at 7° from c": 4.6, "along b": 8.1}, "hole_density_of_states_mass_mₑ": 5.7, "effective_density_of_valence_states_at_300_K_per_cm3": 3.5e+20, "valence_top_at": "near k = (0.5, 0.2, 0)", "distance_to_the_next_valence_band_eV": 0.0}, "structure": {"cell": {"a": 4.532, "b": 5.991, "c": 7.171, "beta": 109.75}, "sites": [["K", "2e", 0.1537, 0.25, 0.3237], ["Se", "2e", 0.4394, 0.25, 0.8477], ["O", "4f", 0.3622, 0.03, 0.7028], ["F", "2e", 0.0664, 0.25, 0.9117]], "relaxed_in": "r²SCAN", "starting_structure": "a calculated one from the Materials Project"}, "ground_state": {"method": "r²SCAN", "program": "dft", "energy_above_hull_meV_per_atom": 0, "magnetic_order": "none"}, "notes_on_the_results": {"notes": ["Electrons, whose edge lies at the zone-boundary point k = (0.5, 0, −0.5): 0.42 mₑ along a, 6.20 along b and 150 normal to the ab plane, with a harmonic mean of 1.19. Their density-of-states mass, with all bands and valleys, is 3.83 mₑ. At the edge's own wavevector, the next band lies 0.16 eV higher. Among the states within 0.1 eV of the edge, that vertical distance falls to about 0.02 eV."]}, "run_times": {"this_property": ["r²SCAN single point with band energies (10 atoms, 60 k-points, bands at 84 k-points): 12 s on 4 vCPUs (AMD EPYC).", "r²SCAN single point with band energies, 4 runs (10 atoms, 60 k-points): from 7 s to 9 s (both of those: bands at 320 k-points) on 16 vCPUs (AMD EPYC), summing to 34 s.", "BoltzTraP2, band interpolation and Boltzmann transport (10 atoms, 5 bands, 590 irreducible k-points): 6 s on 4 vCPUs (AMD EPYC).", "Together these used 10 vCPU-minutes."]}}